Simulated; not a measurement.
{"formula": "BeCdSi2P4", "space_group": "I-4", "property": "point defect", "of": {"defect": "Li on Be's site"}, "method": {"name": "HSE06 supercell at one k-point, with the atoms held where r²SCAN left them after a search in PBEsol, and corrected for its size", "program": "VASP 6.6.1, with our DFT code for the band gap and the permittivities, and pydefect 0.10.1 for the correction"}, "notes": ["Charges from +1 to −1 were calculated, in a supercell of 48 atoms whose images lie 10.0 Å apart. There, at one mean-value k-point, away from Γ, VASP relaxed eight defect structures with PBEsol, and then, with r²SCAN, the best at each charge that the defect held. A relaxation stops, often at its first step in the second functional, once it is predicted to gain under 4 meV more in the first or 8 meV in the second, and that gain is counted. One that runs out of steps may have up to 50 meV left. The size correction (after Kumagai and Oba) uses a static permittivity of 11.1 to 11.3 by axis.", "Only the nearest neighbours are listed, so longer bonds may be left out.", "The remaining notes are on the crystal's structure and ground state.", "The gap in r²SCAN is typically 20 to 30% too narrow, by our tests."], "caution": "Some of these results are doubtful; see the notes after them.", "structure": {"cell": {"a": 5.376, "c": 10.466}, "sites": [["Be", "2a", 0, 0, 0], ["Cd", "2c", 0, 0.5, 0.25], ["Si", "2b", 0, 0, 0.5], ["Si", "2d", 0, 0.5, 0.75], ["P", "8g", 0.2257, 0.2668, 0.8856]], "relaxed_in": "r²SCAN", "starting_structure": "a calculated one from the Open Quantum Materials Database"}, "values": {"host_band_gap_eV": 2.06, "stable_charges": [0, -1], "transition_levels": [{"charges": "0/-1", "above_valence_band_eV": null, "below_conduction_band_eV": null}]}, "ground_state": {"method": "r²SCAN", "program": "our DFT code", "energy_above_hull_meV_per_atom": 48, "magnetic_order": "none"}, "notes_on_the_results": {"notes": ["VASP then ran HSE06 on two of the defect's structures and on the perfect cell, with the atoms held. Those are the states that were stable in r²SCAN or might become so, and the hybrid hasn't tested any other charge. The valence-band top is the perfect cell's highest level, moved by r²SCAN's step from its k-point to the true top, and the gap of 2.1 eV is HSE06's by our DFT code.", "A carrier is widely spread in the hybrid. In so small a cell its exchange with itself and the size correction then make its level too deep, so that isn't settled. In our tests such acceptors came out 0.15 to 0.35 eV deeper than measured.", "As the Fermi level rises through the gap, the defect's charge goes from 0 to −1. (0/−1) isn't settled, and came out 0.28 eV above the valence-band top and 1.78 eV below the conduction-band bottom. No positive state was found to be stable in the gap.", "Counting from the valence-band top, the study from r²SCAN's energies, in the same gap, has (0/−1) shallow, about 0.051 eV from the valence-band top by a hydrogen-like model.", "At a charge of −1, it has 4 P at 2.38 Å, where Be had 4 P at 2.23 Å. At a charge of 0, with one unpaired electron and 42% of the atoms' spin on five P, it has 4 P at 2.39 Å, where Be had 4 P at 2.23 Å.", "At a charge of 0 a carrier has a wide orbital, which in so small a cell gains up to 0.14 eV too much by exchange with itself, so it may be bound that much less."], "on_the_method": {"known_error": "Only two deep acceptors' levels were checked, which were 0.06 and 0.13 eV deeper than measured."}}, "run_times": {"this_property": ["Our DFT code, r²SCAN single point (8 atoms, 75 k-points): 6 s on 4 vCPUs (Intel Xeon Platinum 8488C).", "Our DFT code, HSE06 single point with band energies (8 atoms, 75 k-points, bands at 3 k-points): 46 s on 16 vCPUs (AMD EPYC).", "Our DFT code, r²SCAN single point with band energies (8 atoms, 128 k-points, bands at 4 k-points): 6 s on 4 vCPUs (AMD EPYC).", "Our DFT code, r²SCAN DFPT Γ-point phonons, permittivity and Born charges with their ground state (8 atoms, 5×5×5 k-mesh, further k-points of its own for the field's response): 25 s on 16 vCPUs (AMD EPYC).", "pydefect, finite-size charge corrections, 8 runs: 2 to 3 s each on 4 vCPUs (AMD EPYC), summing to 21 s.", "Its runs, timed or not, include those on the perfect crystal, and the semilocal search for the defect's structures."]}}